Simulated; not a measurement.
{"material": "amorphous Y₀.₈Ga₀.₂O₁.₅ on GaN", "family": "amorphous insulators on GaN and silicon carbide", "design": {"channel": "GaN", "host": "Y", "guest": "Ga", "share": 0.2, "nitrogen": 0}, "what": "one cell of amorphous Y₀.₈Ga₀.₂O₁.₅", "formula": "Ga8Y32O60", "method": "Quenched from the melt with the learned potential PET-MAD, which also gave the vibrations, and relaxed with its cell in r²SCAN (our DFT code). The gap with vibrations is from one snapshot, so its difference from the gap at rest is noisy. A gap is at Γ. It passes over one filled level for every 20 anions, and up to as many empty ones that are spread over fewer than ten atoms. The optical permittivity is from r²SCAN in VASP.", "check_against_measurements": {"summary": "Barriers for holes were compared with 18 photoemission values from three groups, mostly of simple oxides on GaN. A change of insulator within one group's values was 0.63 eV off, against 1.03 eV for predicting no change, but among the metal oxides alone it was hardly better than predicting no change. Barriers for electrons failed the same check (1.6 eV off, no better than no change), and oxynitrides, the interface's own dipole and the other properties are unchecked.", "properties": {"barrier for holes": {"bar": "missed, with an error in a change of 0.63 eV, where 0.5 was allowed and predicting no change gives 1.03", "least_change_taken_as_resolved": "0.65 eV"}}, "failed": {"barrier for electrons": "an error in a change of 1.63 eV, against a bar of 0.50 and 1.60 for predicting no change"}}, "known_limit": "Against 12 measured cases on GaN and SiC, ten of this method's conduction edges were within about 0.8 eV, as often high as low. MgO's was about 3 eV too low, and that of an oxide of Al and Ti 1.5 eV too high. So a change in the barrier for electrons between insulators was no better than predicting none.", "caveats": ["By our own rule, a cell is partly crystallised if its cations' strongest Bragg peak is over half a perfect crystal's. Glassy ones have 0.15 to 0.4 of it, and some lie between.", "The hybrid's gaps of these glasses can miss those of real films by about 2 eV either way. Silica's is 9.9 eV against a measured 8.9 (Afanas'ev and Stesmans, 2000), and MgO's barriers on GaN are 2.3 eV for holes and 0.1 for electrons, against a measured 1.2 and 2.8 (Supardan and colleagues, 2019)."], "quench_ps": 14.1, "partly_crystallised": false, "density_g_cm3": 4.989, "optical_permittivity_zz": 3.711, "gap_ev": {"r2scan": 3.791, "hse06": 4.81, "dielectric_dependent_pbe0": 5.723, "dielectric_dependent_pbe0_with_vibrations": 5.674}, "cations": {"Ga": {"anions_around": 4.0, "median_bond_angstrom": 1.853}, "Y": {"anions_around": 6.375, "median_bond_angstrom": 2.298}}, "largest_force_left_ev_angstrom": 0.016, "structure_from_learned_potential": {"lattice_angstrom": [[11.351, 0.0, 0.0], [0.0, 11.351, 0.0], [0.0, 0.0, 11.351]], "sites_fractional": [["Ga", 0.2179, 0.6765, 0.449], ["O", 0.572, 0.4796, 0.7334], ["O", 0.9923, 0.1146, 0.4139], ["Y", 0.8899, 0.7831, 0.3872], ["Y", 0.5033, 0.24, 0.1442], ["Y", 0.2518, 0.201, 0.2651], ["Y", 0.9844, 0.6352, 0.1586], ["Y", 0.5331, 0.7127, 0.4149], ["O", 0.7555, 0.6785, 0.812], ["O", 0.6792, 0.9716, 0.8677], ["O", 0.8038, 0.5756, 0.0875], ["Y", 0.3021, 0.8533, 0.2017], ["O", 0.2786, 0.6747, 0.2993], ["Y", 0.8789, 0.3128, 0.7358], ["O", 0.6315, 0.3371, 0.271], ["Y", 0.1546, 0.3236, 0.9795], ["Y", 0.6495, 0.9224, 0.2166], ["O", 0.0104, 0.3492, 0.5828], ["Ga", 0.5116, 0.4349, 0.3335], ["Y", 0.8316, 0.0837, 0.5323], ["O", 0.4598, 0.2109, 0.8371], ["O", 0.6578, 0.805, 0.0534], ["Y", 0.3443, 0.0871, 0.9424], ["O", 0.1293, 0.5603, 0.5157], ["Y", 0.5917, 0.3511, 0.874], ["Ga", 0.007, 0.3183, 0.2098], ["O", 0.6571, 0.9857, 0.5861], ["O", 0.7004, 0.7828, 0.3367], ["Y", 0.3367, 0.5497, 0.1663], ["Ga", 0.7409, 0.2273, 0.3264], ["Ga", 0.0962, 0.8204, 0.983], ["O", 0.9666, 0.7157, 0.9758], ["Y", 0.9342, 0.5226, 0.5094], ["O", 0.922, 0.1314, 0.6991], ["Ga", 0.6816, 0.0716, 0.0013], ["Y", 0.0465, 0.0265, 0.7961], ["O", 0.6924, 0.0734, 0.3404], ["Y", 0.1445, 0.4659, 0.6894], ["O", 0.5163, 0.4819, 0.4857], ["O", 0.8638, 0.6932, 0.563], ["Y", 0.4966, 0.043, 0.4413], ["O", 0.9942, 0.587, 0.7203], ["O", 0.783, 0.462, 0.6295], ["O", 0.0865, 0.1997, 0.1283], ["O", 0.9532, 0.8365, 0.2111], ["Y", 0.9042, 0.5584, 0.8819], ["Y", 0.6169, 0.623, 0.1035], ["O", 0.0217, 0.9645, 0.9911], ["O", 0.5356, 0.0389, 0.0694], ["O", 0.5227, 0.5841, 0.2662], ["O", 0.4764, 0.8768, 0.3096], ["O", 0.5773, 0.4385, 0.0497], ["Y", 0.2836, 0.6638, 0.9143], ["O", 0.1975, 0.1608, 0.8367], ["O", 0.7717, 0.2688, 0.4777], ["Y", 0.4185, 0.5707, 0.6556], ["Y", 0.0329, 0.7667, 0.6583], ["O", 0.3606, 0.7137, 0.5308], ["O", 0.1737, 0.7261, 0.0911], ["O", 0.382, 0.3794, 0.2533], ["O", 0.1866, 0.0023, 0.2661], ["O", 0.2474, 0.6189, 0.7321], ["O", 0.9989, 0.434, 0.0969], ["O", 0.2535, 0.4875, 0.0003], ["O", 0.69, 0.2439, 0.7332], ["O", 0.8582, 0.2531, 0.217], ["Y", 0.7765, 0.384, 0.0862], ["O", 0.3326, 0.9104, 0.023], ["Y", 0.5012, 0.8502, 0.9407], ["Ga", 0.6941, 0.5851, 0.6921], ["O", 0.6112, 0.693, 0.5988], ["Y", 0.5803, 0.0841, 0.7342], ["O", 0.0362, 0.3822, 0.8401], ["Y", 0.1528, 0.9895, 0.4694], ["O", 0.2136, 0.1854, 0.4951], ["O", 0.1699, 0.8149, 0.8397], ["O", 0.3449, 0.9779, 0.5356], ["Y", 0.6231, 0.3443, 0.5781], ["O", 0.4354, 0.7293, 0.8043], ["O", 0.7995, 0.0049, 0.0918], ["Y", 0.7566, 0.8291, 0.6548], ["O", 0.1041, 0.3384, 0.3337], ["O", 0.8971, 0.9108, 0.533], ["O", 0.4313, 0.1441, 0.2958], ["O", 0.9293, 0.5991, 0.3346], ["Y", 0.9885, 0.0247, 0.1749], ["O", 0.1405, 0.9437, 0.6566], ["O", 0.3227, 0.3905, 0.6692], ["Ga", 0.067, 0.252, 0.4685], ["O", 0.6701, 0.2289, 0.0188], ["O", 0.4314, 0.6826, 0.0548], ["Y", 0.323, 0.2066, 0.663], ["O", 0.4979, 0.1887, 0.5772], ["O", 0.425, 0.9762, 0.7942], ["O", 0.3206, 0.2246, 0.0761], ["Y", 0.3217, 0.8529, 0.6857], ["O", 0.7902, 0.4026, 0.8943], ["O", 0.1076, 0.7972, 0.464], ["Y", 0.8271, 0.8516, 0.9547], ["O", 0.9114, 0.8733, 0.7768]]}, "structure_after_r2scan": {"lattice_angstrom": [[11.281, -0.24, -0.015], [-0.24, 11.446, -0.204], [-0.015, -0.204, 11.254]], "sites_fractional": [["Ga", 0.2159, 0.6708, 0.4475], ["O", 0.5723, 0.4844, 0.7394], ["O", 0.9868, 0.1098, 0.3973], ["Y", 0.8804, 0.7739, 0.3841], ["Y", 0.5056, 0.2337, 0.1463], ["Y", 0.2531, 0.2008, 0.265], ["Y", 0.9949, 0.6398, 0.1557], ["Y", 0.5305, 0.7176, 0.4171], ["O", 0.7596, 0.6851, 0.8112], ["O", 0.6823, 0.9742, 0.8659], ["O", 0.811, 0.5846, 0.0863], ["Y", 0.3039, 0.8504, 0.1994], ["O", 0.2664, 0.673, 0.2924], ["Y", 0.8722, 0.3135, 0.7283], ["O", 0.6279, 0.3373, 0.2818], ["Y", 0.1528, 0.3243, 0.9753], ["Y", 0.6528, 0.9258, 0.2148], ["O", 0.0016, 0.3461, 0.5738], ["Ga", 0.5082, 0.4334, 0.3384], ["Y", 0.8243, 0.0799, 0.5182], ["O", 0.4572, 0.208, 0.8427], ["O", 0.6619, 0.8071, 0.0505], ["Y", 0.3341, 0.0826, 0.9385], ["O", 0.134, 0.5485, 0.5097], ["Y", 0.5893, 0.3567, 0.8793], ["Ga", 0.0113, 0.3227, 0.2098], ["O", 0.651, 0.9822, 0.5818], ["O", 0.6957, 0.7684, 0.3137], ["Y", 0.3422, 0.5449, 0.1686], ["Ga", 0.74, 0.2357, 0.3321], ["Ga", 0.1044, 0.8252, 0.9728], ["O", 0.97, 0.7198, 0.9707], ["Y", 0.9357, 0.5231, 0.5091], ["O", 0.9087, 0.1314, 0.6927], ["Ga", 0.6909, 0.075, 0.0038], ["Y", 0.0348, 0.0394, 0.7935], ["O", 0.694, 0.0782, 0.3404], ["Y", 0.1449, 0.4579, 0.6835], ["O", 0.5138, 0.4781, 0.4928], ["O", 0.8606, 0.6936, 0.5647], ["Y", 0.492, 0.0413, 0.4403], ["O", 0.9976, 0.5838, 0.7122], ["O", 0.7808, 0.4657, 0.6305], ["O", 0.083, 0.2016, 0.1253], ["O", 0.954, 0.836, 0.2154], ["Y", 0.9004, 0.5637, 0.874], ["Y", 0.6267, 0.6338, 0.1208], ["O", 0.0339, 0.9662, 0.9891], ["O", 0.5463, 0.0336, 0.0765], ["O", 0.5178, 0.5816, 0.2751], ["O", 0.4802, 0.8762, 0.3112], ["O", 0.5857, 0.4457, 0.0592], ["Y", 0.2883, 0.6619, 0.9175], ["O", 0.194, 0.1657, 0.8373], ["O", 0.7674, 0.2668, 0.4892], ["Y", 0.4207, 0.5698, 0.6571], ["Y", 0.03, 0.7687, 0.664], ["O", 0.3609, 0.7085, 0.531], ["O", 0.1743, 0.7319, 0.0827], ["O", 0.3797, 0.3747, 0.2527], ["O", 0.1872, 0.9989, 0.2653], ["O", 0.2536, 0.6032, 0.7389], ["O", 0.0059, 0.4374, 0.0999], ["O", 0.2592, 0.4858, 0.0006], ["O", 0.682, 0.251, 0.737], ["O", 0.8552, 0.2763, 0.2264], ["Y", 0.7805, 0.3938, 0.0884], ["O", 0.3321, 0.9077, 0.0196], ["Y", 0.5052, 0.8546, 0.9414], ["Ga", 0.695, 0.5898, 0.6882], ["O", 0.6131, 0.6952, 0.5976], ["Y", 0.58, 0.0858, 0.7365], ["O", 0.0361, 0.3787, 0.835], ["Y", 0.1474, 0.9848, 0.4707], ["O", 0.2048, 0.1798, 0.5002], ["O", 0.1741, 0.8016, 0.8283], ["O", 0.3375, 0.9712, 0.5302], ["Y", 0.6155, 0.344, 0.582], ["O", 0.4374, 0.733, 0.8029], ["O", 0.8081, 0.0093, 0.0924], ["Y", 0.7551, 0.8365, 0.6567], ["O", 0.1128, 0.3337, 0.3344], ["O", 0.8923, 0.9111, 0.5263], ["O", 0.4308, 0.1432, 0.2983], ["O", 0.9327, 0.5977, 0.3327], ["Y", 0.9974, 0.0226, 0.1809], ["O", 0.1374, 0.9535, 0.6637], ["O", 0.3234, 0.3843, 0.6688], ["Ga", 0.0641, 0.2476, 0.4629], ["O", 0.6719, 0.2309, 0.0195], ["O", 0.4352, 0.6869, 0.065], ["Y", 0.3193, 0.2032, 0.6666], ["O", 0.4947, 0.183, 0.5823], ["O", 0.4246, 0.9751, 0.7941], ["O", 0.3227, 0.2158, 0.078], ["Y", 0.3185, 0.8506, 0.6839], ["O", 0.7912, 0.4053, 0.8953], ["O", 0.1115, 0.7903, 0.4778], ["Y", 0.8313, 0.85, 0.9563], ["O", 0.9118, 0.8784, 0.7774]]}, "run_times": ["r²SCAN and HSE06 on the channel's crystal in our DFT code (4 atoms): 11 s on 16 vCPUs (Intel Xeon).", "melt, quench and vibrations of the glass with PET-MAD, 6 runs (100 atoms): 1,269 to 1,953 s each on 4 vCPUs (AMD EPYC).", "r²SCAN relaxation of the glass in our DFT code, 6 runs (100 atoms): 99 to 642 s each on 16 vCPUs (AMD EPYC, Intel Xeon).", "levels of the glass in our DFT code, once with HSE06 and twice with dielectric-dependent PBE0, 6 runs (100 atoms): 203 to 307 s each on 16 vCPUs (AMD EPYC).", "melt and quench of the insulator on the channel with PET-MAD, 10 runs (287 atoms): 715 to 1,841 s each on 16 vCPUs (AMD EPYC, Intel Xeon).", "r²SCAN relaxation of the stack in our DFT code, 10 runs (377 atoms): 333 to 1,041 s each on 16 vCPUs (AMD EPYC, Intel Xeon)."]}